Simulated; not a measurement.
{"material": "amorphous Si₅₉P₂₇Al₁₄ oxide", "nominal_atomic_percent": {"Al": 4.57, "O": 67.37, "P": 8.81, "Si": 19.25}, "how_its_cells_were_made": "The learned potential PET-MAD-S 1.6 cooled 6 melts of about 102 atoms (starting temperature 4300 to 4500 K) at 95 to 99 K/ps, with its pressure corrected to DFT's, to 45% of their starting temperature, and then to 300 K in a few ps. VASP, in r²SCAN+rVV10 without spin, then relaxed each glass's atoms and volume at 0 K. Springs kept the hot anions from pairing. So fast a quench leaves more disorder than a real glass has, and the composition may really crystallise or unmix.", "cell": "Number 6 of 6. One cell's values scatter about the glass's.", "atoms_in_the_cell": {"Al": 5, "O": 68, "P": 9, "Si": 19}, "structure": {"method": "A learned potential's quench, last relaxed in r²SCAN+rVV10 by our DFT code.", "cubic_cell_side_angstrom": 11.34, "positions_angstrom": {"Al": [[3.97, 1.27, 7.94], [1.92, 9.96, 10.99], [6.43, 10.3, 0.96], [2.76, 4.87, 7.29], [8.18, 6.68, 4.16]], "O": [[8.88, 6.84, 0.57], [3.67, 6.37, 9.19], [10.74, 5.95, 7.29], [5.79, 4.93, 9.25], [9.6, 0.54, 4.13], [4.5, 4.47, 7.18], [9.89, 7.36, 3.92], [4.61, 9.25, 6.23], [2.18, 3.29, 11.13], [10.75, 5.72, 2.26], [0.81, 10.71, 7.04], [5.86, 9.55, 10.77], [9.39, 3.83, 6.68], [5.21, 11.27, 1.66], [5.94, 8.69, 8.46], [3.99, 6.51, 0.31], [3.2, 5.52, 3.79], [11.01, 1.15, 8.56], [9.12, 2.09, 10.87], [8.78, 4.07, 9.27], [10.7, 9.75, 5.03], [7.94, 8.43, 9.96], [10.18, 9.86, 2.64], [2.31, 1.17, 8.39], [4.2, 2.06, 0.6], [8.19, 5.61, 2.8], [5.14, 9.53, 3.8], [2.86, 8.3, 4.42], [3.06, 10.85, 4.7], [4.97, 2.55, 8.69], [1.95, 1.84, 4.59], [5.99, 7.04, 10.38], [1.05, 6.79, 3.87], [6.69, 7.6, 4.06], [1.61, 5.82, 11.11], [3.18, 3.95, 1.92], [10.06, 9.04, 0.1], [1.01, 9.84, 1.12], [7.81, 11.25, 0.65], [6.49, 8.77, 1.88], [1.16, 7.37, 8.75], [3.23, 11.04, 11.27], [4.46, 4.32, 11.05], [10.41, 0.2, 0.61], [10.73, 5.17, 4.76], [2.37, 8.22, 10.9], [11.14, 3.95, 10.39], [9.5, 10.84, 7.13], [0.65, 11.23, 3.55], [3.88, 1.85, 6.24], [4.77, 11.1, 8.11], [8.99, 11.17, 9.68], [1.89, 4.43, 8.76], [5.48, 4.66, 2.8], [4.49, 7.4, 2.77], [8.46, 6.1, 5.77], [10.1, 7.14, 9.56], [1.03, 10.48, 9.63], [2.8, 0.77, 2.36], [10.62, 8.52, 7.31], [2.69, 6.56, 6.87], [3.96, 3.23, 4.22], [2.17, 7.15, 1.8], [2.22, 3.8, 6.0], [9.14, 4.33, 0.64], [6.86, 3.7, 7.45], [3.31, 8.84, 8.38], [8.47, 1.75, 7.97]], "P": [[3.55, 3.41, 0.48], [10.51, 10.78, 3.86], [2.53, 6.95, 0.33], [6.4, 8.44, 9.92], [5.72, 8.26, 3.09], [10.97, 6.31, 3.7], [5.5, 3.89, 8.16], [4.1, 4.43, 3.18], [2.99, 2.68, 5.35]], "Si": [[9.57, 3.6, 10.62], [2.13, 0.42, 3.76], [1.03, 0.22, 8.46], [10.77, 9.97, 6.64], [9.29, 7.85, 10.74], [2.7, 7.35, 8.27], [9.5, 0.57, 8.34], [2.75, 7.07, 3.36], [1.32, 4.41, 10.23], [4.65, 9.55, 7.81], [8.42, 3.34, 7.86], [10.99, 7.26, 8.21], [9.79, 5.3, 6.14], [10.79, 10.06, 1.12], [9.18, 5.62, 1.58], [3.85, 0.5, 1.14], [4.78, 5.87, 10.26], [3.88, 9.48, 4.83], [9.03, 0.51, 11.16]]}}, "density": {"method": "The volume that VASP's r²SCAN+rVV10 gave after the learned potential's quench.", "known_error": "It was 4% from the measured density (root mean square) in 45 oxide glasses and dense films.", "g_per_cm3": 2.32}, "thermal_conductivity": {"method": "Calculated by the harmonic theory of Allen and Feldman, in r²SCAN+rVV10 without spin, by our plane-wave PAW DFT code. That relaxed the cell's atoms again at its volume, to 0.003 eV/Å, and found its force constants by perturbation theory, at 500 eV and Γ. They were interpolated to 4×4×4 wavevectors, with the long-ranged forces of the Born charges. A mode's diffusivity sums its couplings to the others by the heat flux, and we gave that sum's delta function a Gaussian's standard deviation of 1.5 meV, which is four spacings of the lower half of the modes. The modes have Bose–Einstein statistics, and the structure is frozen at every temperature. Anharmonicity, the long free paths of sound waves, any electrons' heat and a film's interfaces are left out.", "known_error": "It usually reads low, and it failed its check on films. For about 55 bulk oxide glasses at room temperature, it gave a median 0.8 of the measured value, and 0.65 to 1.1 for eight in ten. About a quarter of those were measured as diffusivities, which we multiplied by our own heat capacities. For 19 oxide and nitride films the median was 0.8 too, but that range was 0.5 to 1.6, and it predicted the changes between one laboratory's films no better than assuming none. In–Zn and In–Ga–Zn oxides read 0.45 to 0.75, and no oxide of Hf or Zr could be checked. Other temperatures are nearly unchecked, and the cold values can be much lower still, as Si₃N₄'s was at 100 K.", "at_300_k_w_per_m_k": 0.854, "along_x_y_and_z_at_300_k_w_per_m_k": [0.765, 0.908, 0.887], "by_temperature_w_per_m_k": {"100 K": 0.422, "150 K": 0.587, "200 K": 0.704, "250 K": 0.789, "300 K": 0.854, "400 K": 0.944, "500 K": 1.0, "600 K": 1.04}}, "dielectric_response": {"method": "Perturbation theory in r²SCAN+rVV10 by our DFT code, on a shifted 2×2×2 mesh, with the ions' part from the harmonic modes at Γ. One soft mode can dominate that part in a cell.", "known_error": "These weren't themselves checked against measurements. In 356 oxide cells both constants were a median 2% above those of a method in VASP, whose static constant erred by about 25% against measured oxides. That one was 1.6 to 1.8 times too high for five of nine films with much La or Zr, and only 0.4 to 0.6 of the four highest measured constants, those of Nb₂O₅, SrTa₂O₆, LaLuO₃ and a bismuth borate.", "electronic_dielectric_constant": 2.19, "static_dielectric_constant": 4.15, "mean_born_charges_e": {"Al": 2.73, "O": -1.58, "P": 3.49, "Si": 3.29}}, "run_times": ["r²SCAN+rVV10 relaxation, perturbation theory with a field and Allen–Feldman sums in our DFT code (101 atoms): 460 s on 16 vCPUs (AMD EPYC)."]}